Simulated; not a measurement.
{"formula": "GdRh2Si2", "space_group": "I4/mmm", "property": "relaxed structure and ground state", "method": {"name": "r²SCAN", "program": "dft", "in_general": "The crystal is relaxed with density functional theory in a plane-wave PAW code, using r²SCAN, a meta-GGA functional, with spin. DFT starts from a learned potential's guess (PET-MAD or PET-OMat) where that lies near the starting structure, and from the starting structure too where the guess goes far. A few collinear magnetic orders are tried wherever a moment survives, and the relaxation keeps the starting symmetry unless such an order lowers it. All this is at 0 K, for perfectly ordered crystals, without zero-point energy, spin–orbit coupling, a Hubbard U or long-range dispersion forces."}, "structure": {"cell": {"a": 4.049, "c": 10.022}, "sites": [["Gd", "2a", 0, 0, 0], ["Rh", "4d", 0, 0.5, 0.25], ["Si", "4e", 0, 0, 0.3765]], "relaxed_in": "r²SCAN", "starting_structure": "a calculated one from the Materials Project", "before_relaxation": {"space_group": "I4/mmm", "cell": {"a": 4.054, "c": 10.013}, "sites": [["Gd", "2a", 0, 0, 0], ["Rh", "4d", 0, 0.5, 0.25], ["Si", "4e", 0, 0, 0.3769]]}}, "values": {"volume_Å3_per_atom": 16.43, "density_g_per_cm3": 8.48, "formation_energy_eV_per_atom": -1.169, "cohesive_energy_eV_per_atom": 6.02, "band_gap_eV": 0.0, "magnetic_order": "antiferromagnetic", "net_spin_moment_μB_per_formula_unit": 0.0, "largest_atomic_spin_moment_μB": 7.14}, "notes_on_the_results": {"notes": ["Relaxed GdRh₂Si₂: space group I4/mmm, 5 atoms in the primitive cell, 16.43 Å³ per atom, 8.48 g/cm³", "Neighbours: Gd has 8 Si at 3.12 Å and 8 Rh at 3.22 Å. Rh has 4 Si at 2.39 Å, 4 Rh at 2.86 Å and 4 Gd at 3.22 Å. Si has 4 Rh at 2.39 Å, 1 Si at 2.48 Å and 4 Gd at 3.12 Å.", "Formation energy: −1.169 eV per atom, from ferromagnetic hcp Gd (space group P6_3/mmc), fcc Rh (space group Fm-3m) and Si (space group Fd-3m).", "Magnetism: antiferromagnetic, with no net moment. Spins are parallel out to 5.73 Å, and opposed in all of the Gd–Gd pairs at 5.77 Å and in none at 8.10 Å. The spins form alternating (001) layers, 5.0 Å apart. The moments within atomic spheres, whose radii are about 0.4 of each atom's shortest bond and so grow with it, are Gd ±7.14 μB.", "This is the lowest state found from four collinear starts. On the structure relaxed from parallel spins, rougher runs with fewer k-points give the states these energies in meV per Gd, by the share of Gd–Gd pairs that are opposed: this order (none at 4.05 Å, none at 5.73 Å and all at 5.77 Å), −39; all at 4.05 Å, none at 5.73 Å and half at 5.77 Å, −22; parallel, 0; half at 4.05 Å, all at 5.73 Å and half at 5.77 Å, +4.0. With each relaxed and with the full k-points, this state lies 34 meV per Gd below parallel spins.", "Band gap (r²SCAN): none, so it is a metal. The density of states at the Fermi level, averaged over about 0.1 eV, is 0.25 per eV per atom."]}, "run_times": {"this_calculation": ["r²SCAN single point, 7 runs (spin-polarised): from 5 s (5 atoms, 392 k-points, light settings) to 10 s (10 atoms, 200 k-points, light settings) on 4 vCPUs (AMD EPYC), summing to 51 s.", "r²SCAN single point, 2 runs (10 atoms, spin-polarised): 11 s (288 k-points, light settings) and 13 s (576 k-points) on 16 vCPUs.", "r²SCAN relaxation (5 atoms, 512 k-points, spin-polarised, 6 steps): 11 s on 4 vCPUs (AMD EPYC).", "r²SCAN relaxation (10 atoms, 576 k-points, spin-polarised, 4 steps): 19 s on 16 vCPUs (AMD EPYC).", "r²SCAN single point with band energies (10 atoms, 576 k-points, bands at 148 k-points, spin-polarised): 18 s on 16 vCPUs (AMD EPYC).", "Together these used 20 vCPU-minutes."]}}